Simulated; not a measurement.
{"material": "Fm-3m Ni(111) on P6₃/mmc Hf(0001)", "family": "joints between two conductors", "design": {"substrate": "Hf", "film": "Ni", "fit": 1}, "method": "One abrupt interface between two stoichiometric slabs in vacuum, at 0 K, with the film strained to the substrate. Indices are on the axes of each space group's standard setting. Each crystal was relaxed beforehand in r²SCAN+rVV10 in VASP. The learned potential PET-MAD ranked its faces and endings, and with D3 chose the arrangement, and but for magnetic metals and some other magnets set the film's thinning and inner displacements and each slab's far face, which DFT holds as they are. r²SCAN+rVV10 in our DFT code (PAW, 480 eV, dipole correction) relaxed up to 6 Å on each side of the interface, and the same atoms of each slab alone, for up to three pairs of endings. The values are those of the pair with the highest work of separation less the cost of its two cuts, which is the potential's less what the bare slabs gain in DFT.", "check_against_measurements": {"summary": "The works were compared with published values for 30 pairs. The 6 pairs of solid elements, whose values rest on estimated surface energies, were 0.27 J/m² off (root mean square), but the 24 of a metal on a carbide, nitride or boride, mostly measured as liquid drops and then raised by 28% (the median by which the solid metals' calculated surface energies exceed their liquids' measured surface tensions), were 1.3 J/m² too high on average, and their differences hardly beat predicting none (1.15 against 1.26 J/m²). The work functions of 41 faces, nearly all of elements, were 0.31 eV off, and 0.11 eV too low on average. Works between other compounds, and the distance, are unchecked. About a fifth of the library was added after this comparison: most of its magnets, ordered alloys and semimetals, every crystal of over 24 atoms, and those with Pr, Nd or a noble gas.", "properties": {"work of separation": {"bar": "missed, with an error in a change of 1.18 J/m², against a bar of 0.45 and 1.44 for predicting no change", "least_change_taken_as_resolved": "1.45 J/m²"}, "contact potential": {"bar": "missed, with an error in a change of 0.41 eV, against a bar of 0.30 and 0.82 for predicting no change", "least_change_taken_as_resolved": "0.45 eV"}}}, "warnings": ["Nothing tests how far the two crystals would react in time, or whether this interface could be grown. Other faces, endings or oxygen contents can give very different values."], "substrate": {"formula": "Hf", "space_group": "P6_3/mmc", "lattice_lengths_A": [3.183, 3.183, 5.022], "face": "(0001)", "cells_in_the_ending": 1, "outer_planes_before_relaxing": "Hf, Hf at 2.5 Å", "bare_work_function_eV": 4.62}, "film": {"formula": "Ni", "space_group": "Fm-3m", "lattice_lengths_A": [3.469, 3.469, 3.469], "face": "(111)", "cells_in_the_ending": 1, "outer_planes_before_relaxing": "Ni, Ni at 2.0 Å", "note": "The lattice lengths are the unstrained crystal's, and the bare levels the strained film's.", "bare_work_function_eV": 5.07}, "fit": "7 cells of Ni(111) on 4 of Hf(0001), with [3-1-2] along [11-20], in 35.1 Å² and 62 atoms; the film is strained by −1.9% and −1.9% in the plane and +2.1% along its normal", "values": {"work_of_separation_J_per_m2": 5.21, "shortest_distance_across_A": 2.4, "contact_potential_eV": 0.45}, "standard_errors": {}, "definitions": {"work_of_separation_J_per_m2": "The energy to part the interface into two relaxed slabs, with the film still strained.", "shortest_distance_across_A": "The shortest distance between an atom of the substrate and one of the film.", "contact_potential_eV": "The film's work function less the substrate's, on the bare faces that join."}, "search": ["the learned potential PET-MAD, with D3's dispersion, relaxed 32 placings, and has a work of separation of 5.50 J/m² for this one", "Hf ends, before relaxing and in one cell of its face, in Hf, Hf at 2.5 Å", "in the search, ferromagnetic Ni kept its bulk's structure throughout"], "other_endings": [], "bonding": "shortest distance across 2.40 Å (Ni–Hf, the film's atom first); contacts within 1.17 times their covalent radii and 0.7 Å of both atoms' shortest: Ni–Hf 42.7 per nm² at 2.40–3.11 Å", "structure": {"cell_A": [[6.365, 0.0, 0.0], [-3.183, 5.513, 0.0], [0.0, 0.0, 35.84]], "symbols": "Hf Hf Hf Hf Hf Hf Hf Hf Hf Hf Hf Hf Hf Hf Hf Hf Hf Hf Hf Hf Ni Ni Ni Ni Ni Ni Ni Ni Ni Ni Ni Ni Ni Ni Ni Ni Ni Ni Ni Ni Ni Ni Ni Ni Ni Ni Ni Ni Ni Ni Ni Ni Ni Ni Ni Ni Ni Ni Ni Ni Ni Ni", "substrate_atoms": 20, "positions_from_the_learned_potential_A": [[1.59, 0.92, 6.7], [-0.0, 1.84, 9.12], [1.59, 0.92, 11.68], [-0.01, 1.83, 14.19], [1.6, 0.95, 16.64], [-0.0, 3.67, 6.7], [-1.59, 4.59, 9.12], [-0.0, 3.68, 11.68], [-1.59, 4.59, 14.19], [-0.01, 3.64, 16.72], [4.77, 0.92, 6.7], [3.18, 1.84, 9.12], [4.77, 0.92, 11.68], [3.2, 1.84, 14.19], [4.78, 0.89, 16.72], [3.18, 3.67, 6.7], [1.59, 4.59, 9.12], [3.18, 3.68, 11.68], [1.59, 4.58, 14.2], [3.18, 3.69, 16.73], [-2.49, 5.17, 29.14], [-1.13, 4.91, 27.1], [1.6, 0.71, 25.05], [-2.49, 5.17, 23.01], [-1.13, 4.91, 20.96], [1.6, 0.71, 18.92], [1.6, 4.38, 29.14], [2.97, 4.12, 27.1], [2.51, 5.43, 25.05], [1.6, 4.38, 23.01], [2.97, 4.12, 20.96], [2.51, 5.43, 18.92], [3.42, 2.81, 29.14], [4.79, 2.54, 27.1], [-2.03, 3.86, 25.05], [3.42, 2.81, 23.01], [4.79, 2.54, 20.96], [-2.03, 3.86, 18.92], [-0.67, 3.59, 29.14], [0.69, 3.33, 27.1], [0.24, 4.64, 25.05], [-0.67, 3.59, 23.01], [0.69, 3.33, 20.96], [0.24, 4.64, 18.92], [1.15, 2.02, 29.14], [2.51, 1.76, 27.1], [2.06, 3.07, 25.05], [1.15, 2.02, 23.01], [2.51, 1.76, 20.96], [2.06, 3.07, 18.92], [2.97, 0.44, 29.14], [4.33, 0.18, 27.1], [3.88, 1.49, 25.05], [2.97, 0.44, 23.01], [4.33, 0.18, 20.96], [3.88, 1.49, 18.92], [5.24, 1.23, 29.14], [0.24, 0.97, 27.1], [-0.22, 2.28, 25.05], [5.24, 1.23, 23.01], [0.24, 0.97, 20.96], [-0.22, 2.28, 18.92]], "relaxed_positions_A": [[1.59, 0.92, 6.7], [-0.0, 1.84, 9.12], [1.59, 0.92, 11.68], [0.01, 1.82, 14.21], [1.59, 0.91, 16.77], [-0.0, 3.67, 6.7], [-1.59, 4.59, 9.12], [0.0, 3.68, 11.68], [-1.59, 4.6, 14.21], [0.02, 3.64, 16.67], [4.77, 0.92, 6.7], [3.18, 1.84, 9.12], [4.77, 0.92, 11.68], [3.16, 1.83, 14.21], [4.77, 0.89, 16.67], [3.18, 3.67, 6.7], [1.59, 4.59, 9.12], [3.18, 3.68, 11.68], [1.59, 4.59, 14.19], [3.17, 3.66, 16.67], [-2.49, 5.19, 29.11], [-1.12, 4.93, 27.06], [1.6, 0.73, 25.01], [-2.49, 5.18, 23.0], [-1.11, 4.91, 21.02], [1.59, 0.72, 19.17], [1.6, 4.4, 29.11], [2.97, 4.14, 27.06], [2.51, 5.45, 25.01], [1.6, 4.4, 22.96], [2.97, 4.13, 20.92], [2.55, 5.43, 18.82], [3.42, 2.83, 29.11], [4.79, 2.56, 27.06], [-2.03, 3.88, 25.01], [3.43, 2.83, 22.99], [4.78, 2.57, 20.94], [-1.97, 3.89, 18.86], [-0.67, 3.61, 29.11], [0.7, 3.35, 27.06], [0.24, 4.66, 25.01], [-0.67, 3.61, 23.0], [0.68, 3.35, 20.93], [0.24, 4.74, 18.89], [1.15, 2.04, 29.11], [2.51, 1.78, 27.06], [2.06, 3.09, 25.01], [1.15, 2.04, 23.0], [2.51, 1.8, 21.02], [2.0, 3.07, 18.84], [2.97, 0.46, 29.11], [4.33, 0.2, 27.06], [3.88, 1.51, 25.01], [2.97, 0.46, 23.0], [4.34, 0.21, 20.94], [3.82, 1.57, 18.88], [5.24, 1.25, 29.11], [0.24, 0.99, 27.06], [-0.21, 2.3, 25.01], [5.23, 1.25, 23.0], [0.21, 0.99, 21.01], [-0.24, 2.25, 18.84]], "largest_force_eV_per_A": 0.05}, "run_times": ["structure search with the learned potential PET-MAD and D3 (62 atoms): 65 s on 16 vCPUs (AMD EPYC).", "r²SCAN+rVV10 relaxation of a slab in our DFT code, 2 runs (62 atoms): 6,354 to 13,044 s each on 16 vCPUs (AMD EPYC, Intel Xeon).", "r²SCAN+rVV10 relaxation of a slab in our DFT code, 3 runs (20 to 62 atoms): 53 to 1,560 s each on 16 vCPUs (AMD EPYC, Intel Xeon).", "r²SCAN+rVV10 single point of a slab in our DFT code, 3 runs (20 to 62 atoms): 47 to 2,522 s each on 16 vCPUs (AMD EPYC, Intel Xeon)."]}